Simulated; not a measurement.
{"formula": "C3H4KN3OS3", "space_group": "P-1", "property": "relaxed structure and formation energy", "method": {"name": "r²SCAN+rVV10", "program": "dft", "known_error": "On molecular and organic crystals with hydrogen in our tests, none with a Hubbard U, it put 14 formation energies 0.1 eV per atom below their measured enthalpies, and made volumes 5% too small, on average. Its competing phases and elements may have used any of our builds. Put on one zero, their energies agreed within 0.13 meV per atom in nine of ten, but about one magnetic run in fifty ended in another state."}, "notes": ["The hull is built from a list of measured and predicted phases of these elements, in the same method. Most of those were relaxed by a learned potential and then loosely by DFT, which in a few left the potential's cell as it was.", "The formation energy leaves out zero-point energy, which matters with so much hydrogen, and in our tests those of compounds rich in N–H bonds lay 0.06 to 0.19 eV per atom below their measured enthalpies.", "An organic compound can lie far above the hull and still keep, since its bonds change only over high barriers.", "The groups are judged by their atoms' distances, and leave out bonds to metals.", "A label such as K1 counts that element's sites, in the structure's order.", "The formation energy is relative to bcc K, graphite, O₂ molecules, N₂ molecules, H₂ molecules and orthorhombic S₈.", "Our list of phases has no other structure of this formula, so none was compared.", "The gap in r²SCAN+rVV10 is typically 20 to 30% too narrow, by our tests."], "structure": {"cell": {"a": 7.143, "b": 10.264, "c": 11.563, "alpha": 75.94, "beta": 81.53, "gamma": 88.87}, "sites": [["K", "2i", 0.2247, 0.3727, 0.4035], ["K", "2i", 0.2298, 0.5652, 0.0482], ["C", "2i", 0.0781, 0.2353, 0.0998], ["C", "2i", 0.1903, 0.0272, 0.0592], ["C", "2i", 0.2253, 0.027, 0.5206], ["C", "2i", 0.2599, 0.2396, 0.9164], ["C", "2i", 0.3266, 0.8146, 0.4825], ["C", "2i", 0.4056, 0.0252, 0.3381], ["O", "2i", 0.0563, 0.5906, 0.2891], ["O", "2i", 0.4793, 0.4132, 0.1694], ["N", "2i", 0.087, 0.098, 0.1301], ["N", "2i", 0.1626, 0.3059, 0.992], ["N", "2i", 0.2402, 0.8895, 0.5554], ["N", "2i", 0.2742, 0.1025, 0.9516], ["N", "2i", 0.3113, 0.0943, 0.412], ["N", "2i", 0.407, 0.8866, 0.3729], ["H", "2i", 0.0196, 0.0445, 0.2131], ["H", "2i", 0.0872, 0.682, 0.2891], ["H", "2i", 0.0748, 0.4044, 0.7261], ["H", "2i", 0.1759, 0.8385, 0.6397], ["H", "2i", 0.3503, 0.0519, 0.8934], ["H", "2i", 0.4301, 0.5397, 0.7996], ["H", "2i", 0.4802, 0.8342, 0.3156], ["H", "2i", 0.4943, 0.6832, 0.8074], ["S", "2i", 0.0433, 0.6865, 0.8004], ["S", "2i", 0.1036, 0.106, 0.6191], ["S", "2i", 0.2136, 0.8617, 0.1024], ["S", "2i", 0.3339, 0.6468, 0.5255], ["S", "2i", 0.3683, 0.3192, 0.7779], ["S", "2i", 0.4712, 0.8995, 0.7967]], "relaxed_in": "r²SCAN+rVV10", "before_relaxation": {"source": "a measured one from the Crystallography Open Database", "space_group": "P-1", "cell": {"a": 7.344, "b": 10.325, "c": 11.681, "alpha": 76.28, "beta": 80.91, "gamma": 87.55}, "sites": [["K", "2i", 0.2124, 0.368, 0.4111], ["K", "2i", 0.2235, 0.5607, 0.0485], ["C", "2i", 0.0753, 0.2329, 0.1018], ["C", "2i", 0.1884, 0.0247, 0.0602], ["C", "2i", 0.2248, 0.0249, 0.5208], ["C", "2i", 0.2552, 0.2353, 0.9205], ["C", "2i", 0.334, 0.8151, 0.48], ["C", "2i", 0.4033, 0.0251, 0.3395], ["O", "2i", 0.0456, 0.5896, 0.306], ["O", "2i", 0.4751, 0.4184, 0.171], ["N", "2i", 0.0876, 0.0961, 0.131], ["N", "2i", 0.1584, 0.3027, 0.9956], ["N", "2i", 0.2448, 0.888, 0.5527], ["N", "2i", 0.271, 0.0993, 0.954], ["N", "2i", 0.3084, 0.0929, 0.4138], ["N", "2i", 0.411, 0.8875, 0.3725], ["H", "2i", 0.0279, 0.0537, 0.1978], ["H", "2i", 0.076, 0.675, 0.308], ["H", "2i", 0.082, 0.417, 0.689], ["H", "2i", 0.1973, 0.8469, 0.6235], ["H", "2i", 0.3366, 0.0589, 0.9052], ["H", "2i", 0.458, 0.536, 0.792], ["H", "2i", 0.468, 0.8457, 0.3217], ["H", "2i", 0.495, 0.672, 0.817], ["S", "2i", 0.0466, 0.6886, 0.7991], ["S", "2i", 0.1003, 0.1015, 0.6194], ["S", "2i", 0.2123, 0.8606, 0.1015], ["S", "2i", 0.3494, 0.6487, 0.5201], ["S", "2i", 0.3613, 0.3137, 0.7842], ["S", "2i", 0.48, 0.899, 0.7941]]}}, "values": {"formation_energy_eV_per_atom": -0.404, "energy_above_hull_meV_per_atom": 79, "cohesive_energy_eV_per_atom": 4.39, "band_gap_eV": 2.49, "gap_is_direct": true, "least_direct_gap_eV": 2.49, "density_g_per_cm3": 1.91, "volume_Å3_per_atom": 13.55, "magnetic_order": "none", "covalent_groups_of_non_metals_per_formula_unit": {"C3H2N3S3": 1, "H2O": 1}, "dimensions_of_bonding": 3, "is_polar": false, "nearest_neighbours_Å": {"O–H": 0.97, "N–H": 1.03, "C–N": 1.34, "C–S": 1.66, "K–O": 2.67}, "neighbours": {"K1": "2 O at 2.67 and 2.97 Å, 1 N at 2.89 Å and 4 S at 3.26 to 3.58 Å [1 more S at 3.95 Å]", "K2": "3 O (1 at 2.67, 1 at 2.95 and 1 at 2.98 Å), 2 N at 2.95 and 3.12 Å and 3 S (2 at 3.25 and 1 at 3.30 Å)", "C1, C2, C3, C4, C5 and C6": "2 N at 1.34 to 1.38 Å (114 to 120° apart) and 1 S at 1.66 to 1.69 Å", "O1": "2 H at 0.97 and 0.98 Å (104° apart) and 2 K at 2.67 and 2.95 Å (K–O–K 94°)", "O2": "2 H at 0.97 and 0.98 Å (108° apart) and 3 K (1 at 2.67, 1 at 2.97 and 1 at 2.98 Å)", "N1, N3, N4 and N6": "1 H at 1.03 Å and 2 C at 1.35 to 1.38 Å (C–N–C 123 to 124°)", "N2": "2 C at 1.34 Å (119° apart) and 2 K at 2.95 and 3.12 Å", "N5": "2 C at 1.34 Å (119° apart) and 1 K at 2.89 Å", "H1, H4 and H5": "1 N at 1.03 Å, facing 1 S at 2.22 to 2.24 Å (N–H···S 166 to 169°)", "H2": "1 O at 0.97 Å, facing 1 S at 2.54 Å (O–H···S 125°)", "H3 and H6": "1 O at 0.97 to 0.98 Å, facing 1 S at 2.36 to 2.39 Å (O–H···S 140 to 162°)", "H7": "1 N at 1.03 Å, facing 1 S at 2.29 Å (N–H···S 168°)", "H8": "1 O at 0.98 Å, facing 1 S at 2.20 Å (O–H···S 165°)", "S1": "1 C at 1.69 Å and 3 K (1 at 3.25, 1 at 3.30 and 1 at 3.42 Å)", "S2 and S3": "1 C at 1.66 to 1.68 Å and 1 K at 3.25 to 3.26 Å", "S4": "1 C at 1.68 Å and 2 K at 3.36 and 3.58 Å", "S5 and S6": "1 C at 1.69 Å"}, "shortest_distances_of_other_pairs_Å": {"K–C": 3.34, "K–K": 3.97}, "lowest_mixture_of_other_formulas": [{"formula": "(NH4)2S5", "space_group": "P2_1/c", "share_of_atoms": 0.3, "formation_energy_eV_per_atom": -0.3, "structure_is_from": "the Materials Project"}, {"formula": "C3H6N6", "space_group": "P2_1/c", "share_of_atoms": 0.267, "formation_energy_eV_per_atom": -0.23}, {"formula": "C", "share_of_atoms": 0.147}, {"formula": "K2S5", "space_group": "P2_12_12_1", "share_of_atoms": 0.117, "formation_energy_eV_per_atom": -0.723, "structure_is_from": "the Materials Project"}, {"formula": "K2SO4", "space_group": "Pnma", "share_of_atoms": 0.117, "formation_energy_eV_per_atom": -2.098, "structure_is_from": "the Materials Project"}, {"formula": "N2", "space_group": "P4_2/mnm", "share_of_atoms": 0.053, "formation_energy_eV_per_atom": -0.047, "structure_is_from": "the Materials Project"}], "energy_above_that_mixture_meV_per_atom": 79}, "measured": ["Measured at 299 K: a = 7.344 Å, b = 10.325 Å, c = 11.681 Å, α = 76.28°, β = 80.91° and γ = 87.55° (Tominaka et al., CrystEngComm, 2013; COD 7211040). The relaxed volume is 4.3% smaller. In the measured cell, the relaxed fractional coordinates put every atom but H within 0.20 Å of its measured place, and every H within 0.42 Å. A measured place of H is often rough, above all where it was found with X-rays, which hardly see H and put it too near the atom that it is bonded to.", "Measured: volume 14.16 Å³/atom (299 K, diffraction)."], "notes_on_the_results": {"notes": ["DFT reaches this structure both by itself and after a learned potential has taken the relaxation's first steps. No distortion of lower symmetry was looked for, except any that an order of spins or orbitals brings, so the crystal may be unstable against one.", "Through its 2 N and 1 S, each C shares corners with 2 C (C–N–C 119 to 124°). That count leaves out K and O.", "The relaxed crystal is itself among the listed phases, and the Materials Project or the COD lists a sample in its space group.", "No moments survive from a start with parallel spins.", "The band gap is direct, at the zone-boundary point k = (0.5, 0.5, 0.5). Here k is in the reciprocal axes of the conventional cell."]}, "run_times": {"relaxation_and_ground_state": ["The learned potential PET-MAD, first guess at the structure, which DFT may not use (60 atoms): 34 s on 4 vCPUs (AMD EPYC).", "r²SCAN+rVV10 single point, 3 runs (60 atoms): from 15 s (12 k-points, spin-polarised) to 28 s (54 k-points) on 16 vCPUs (AMD EPYC), summing to 62 s.", "r²SCAN+rVV10 relaxation, 2 runs (60 atoms, 12 k-points): 26 s (8 steps) and 27 s (9 steps) on 16 vCPUs (AMD EPYC).", "r²SCAN+rVV10 single point with band energies, 3 runs (60 atoms, 12 k-points): from 15 s (bands at 15 k-points) to 45 s (bands at 82 k-points) on 16 vCPUs (AMD EPYC), summing to 86 s.", "Together these used 56 vCPU-minutes."]}}